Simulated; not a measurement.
{"material": "Hf0.5Zr0.5O2 with Nd on 12.5% of the cation sites and compensating vacancies on 3.12% of the O sites, stress-free", "series": ["Hf0.5Zr0.5O2 with 4 X on cation sites and 2 anion vacancies, in a cell of 32 formula units, stress-free: the element X changes", "Hf0.5Zr0.5O2 with 2n Nd on cation sites and n anion vacancies, in a cell of 32 formula units, stress-free: the number n changes", "Fluorite oxides with 4 Nd on cation sites and 2 anion vacancies, in a cell of 32 formula units, stress-free: the host changes"], "method": "Plane-wave PAW DFT in our DFT code, with static nuclei, in a neutral periodic cell of 32 formula units, Hf14Zr14Nd4O62. Structures were searched with the learned potential PET-MAD, which also proposed the steps, and relaxed on r²SCAN+rVV10's forces at the k-point (¼, ¼, ¼). Values in r²SCAN, PBEsol and LDA are each relaxed again in that functional, on its own lattice, and HSE06's are single points on the r²SCAN+rVV10 structures. Energies, gaps and charges are taken on four k-points that include Γ, after a search for lower electronic states, which also tries spin in the main method, and in the others if the gap is narrow. A gap is between the last filled and the first empty level there, a defect's included. The smooth cutoff is centred at 570 eV, or 510 eV in HSE06. The cell's edges are free and its angles held, but for the monoclinic phase's own. The polar phase's long axis is a, its polar and spacer layers alternate along b, and its polar axis is c. Space groups are those of the pure oxides. Each phase was tested for a plateau by relaxing its atoms further, towards 0.001 eV/Å, and then its cell if they moved, and any fall of over 0.5 meV per formula unit was kept. The cations are in one fixed quasi-random arrangement. The 4f shell of Nd is held in the core. Coordinations are Hoppe's effective ones, with their weighted bond lengths. PET-MAD tried each compensating vacancy or guest anion on each site in turn, separately in each stress-free phase. With several such vacancies that reaches only a few of their arrangements, so a phase's lowest one may lie several to tens of meV per formula unit under the one that is given. The search for the tetragonal phase leans against forms in which Hf and Zr lose their eighth bond, and of two searches for a sevenfold phase, one that keeps it whole is preferred to one that half collapses. Two cells' levels are lined up by the mean electrostatic potential at their O atoms. There is no vibrational, surface or interface energy.", "known_errors": ["The checks against measurements give mean differences, for r²SCAN+rVV10 unless another method is named. Our marks were set beforehand. A value's is in brackets, and changes between compositions or stresses have to be within 50% of their size, with 80% going the right way.", "The polar phase's lattice constants, against measured ones of HfO2 with Ce, Y or Zr and of ZrO2: 0.6% off on 16 values (mark 1%). This met our marks.", "The HSE06 gap, against a film of Hf0.5Zr0.5O2: 6% too high on 1 value (mark 10%). This met our marks.", "The tetragonal phase's energy over the monoclinic's at 0 K, against the heats of that change in hot HfO2 and ZrO2: 28% too high on 2 values (mark 30%); the change is 98% off. This missed our marks.", "Whether the dopants with which one lab found a high remanent polarisation (Y, La, Sr, Ba, Nd, Sm and Er) favour polar over monoclinic HfO2, at 6.25%, more than those with a low one (Al, Ga, In, Mg, Co and Ni): 42 of 42 pairs go the right way. This met our marks. The order within either group wasn't tested.", "Which way HfO2's phases move with more Y, Sr, Ba, Mg or Ce, against experiment: 5 of 6 go the right way. This met our marks. The wrong one is Mg's.", "Other dopants weren't checked, nor the effects of vacancies or strain.", "VASP's r²SCAN+rVV10 differs by 6% on 23 energies (of 36 meV per formula unit on average).", "In undoped crystals, on 33 energies (of 47 meV per formula unit on average), the differences from the RPA are 6% for r²SCAN+rVV10, 33% for r²SCAN, 13% for PBEsol, 35% for LDA and 50% for HSE06.", "A doped cell's stress-free phases are searched twice, the second time harder. So a lower form may remain.", "Another quasi-random arrangement of the dopants changed 84 energies between phases by 24% on average, and 28 meV per formula unit at most."], "energy_over_the_polar_phase_meV_per_formula_unit": {"monoclinic (P2₁/c)": {"r²SCAN+rVV10": -7.4, "r²SCAN": -21.6, "PBEsol": -21.7, "LDA": -8.5, "HSE06": -31.5, "methods_agree_on_the_sign": "yes"}, "antipolar orthorhombic (Pbca)": {"r²SCAN+rVV10": -1.6, "r²SCAN": 0.5, "PBEsol": 0.2, "LDA": -2.7, "HSE06": 2.0, "methods_agree_on_the_sign": "too close to tell"}, "tetragonal (P4₂/nmc)": {"r²SCAN+rVV10": -19.2, "r²SCAN": -11.3, "PBEsol": -19.4, "LDA": -35.9, "HSE06": -14.1, "methods_agree_on_the_sign": "yes"}}, "lowest_of_these": {"r²SCAN+rVV10": "tetragonal", "r²SCAN": "monoclinic", "PBEsol": "monoclinic", "LDA": "tetragonal", "HSE06": "monoclinic"}, "r²SCAN+rVV10_over_the_polar_phase_in_two_other_quasi_random_arrangements_searched_once_meV_per_formula_unit": [{"monoclinic": 11.8, "antipolar": -1.6, "tetragonal": -23.0}, {"monoclinic": -2.4, "antipolar": -3.3, "tetragonal": -22.8}], "changes": {"from": "Hf0.5Zr0.5O2, stress-free", "the monoclinic (P2₁/c) phase's energy over the polar phase's, in meV per formula unit": {"r²SCAN+rVV10": 31.5, "r²SCAN": 34.1, "PBEsol": 34.7, "LDA": 35.7, "HSE06": 34.1, "methods_agree_on_the_sign": "yes"}, "the antipolar orthorhombic (Pbca) phase's energy over the polar phase's, in meV per formula unit": {"r²SCAN+rVV10": 15.2, "r²SCAN": 13.5, "PBEsol": 14.2, "LDA": 13.2, "HSE06": 12.5, "methods_agree_on_the_sign": "yes"}, "the tetragonal (P4₂/nmc) phase's energy over the polar phase's, in meV per formula unit": {"r²SCAN+rVV10": -73.1, "r²SCAN": -67.7, "PBEsol": -69.9, "LDA": -75.1, "HSE06": -68.3, "methods_agree_on_the_sign": "yes"}, "the polar phase's gap, in eV": {"r²SCAN+rVV10": -0.48, "r²SCAN": -0.43, "PBEsol": -0.34, "LDA": -0.39, "HSE06": -0.49, "methods_agree_on_the_sign": "yes"}, "the polar phase's last filled and first empty levels, in eV": {"HSE06": [-0.02, -0.52]}}, "phases": {"polar orthorhombic (Pca2₁)": {"search": "PET-MAD relaxed 275 starts, of which 184 kept this phase, and r²SCAN+rVV10 refined 18.", "r²SCAN+rVV10": {"a_b_c_A": [5.285, 5.1, 5.154], "volume_per_cation_site_A3": 34.73, "by_element": {"Nd": {"coordination": 6.8, "bond_A": 2.366, "bader_charge_e": 2.21}, "Hf": {"coordination": 6.5, "bond_A": 2.124, "bader_charge_e": 2.72}, "Zr": {"coordination": 6.5, "bond_A": 2.144, "bader_charge_e": 2.68}, "O": {"coordination": 3.3, "bond_A": 2.147, "bader_charge_e": -1.36}}, "mean_anion_shifts_from_fluorite_A": {"tetragonal_along_a": 0.312, "polar_along_c": 0.242, "antipolar_along_c": 0.237}, "rms_shift_from_the_pure_phase_A": 0.2}, "r²SCAN": {"a_b_c_A": [5.304, 5.112, 5.168]}, "PBEsol": {"a_b_c_A": [5.274, 5.093, 5.145]}, "LDA": {"a_b_c_A": [5.222, 5.057, 5.104]}, "gap_eV": {"r²SCAN+rVV10": 4.1, "r²SCAN": 4.15, "PBEsol": 3.69, "LDA": 3.66, "HSE06": 5.23}, "lowest_sites_found": [{"what": "anion vacancy", "bonded_sites": ["Hf", "Nd", "Zr"], "nearest_dopant_A": 2.0, "nearest_vacancy_A": 5.8}, {"what": "anion vacancy", "bonded_sites": ["Hf", "Hf", "Zr"], "nearest_dopant_A": 3.5, "nearest_vacancy_A": 5.8}]}, "monoclinic (P2₁/c)": {"search": "PET-MAD relaxed 219 starts, of which 194 kept this phase, and r²SCAN+rVV10 refined 11.", "r²SCAN+rVV10": {"a_b_c_A": [5.325, 5.178, 5.245], "angles_deg": [90.0, 90.0, 98.5], "volume_per_cation_site_A3": 35.75, "by_element": {"Nd": {"coordination": 6.7, "bond_A": 2.356, "bader_charge_e": 2.2}, "Hf": {"coordination": 6.5, "bond_A": 2.122, "bader_charge_e": 2.71}, "Zr": {"coordination": 6.5, "bond_A": 2.139, "bader_charge_e": 2.67}, "O": {"coordination": 3.3, "bond_A": 2.144, "bader_charge_e": -1.36}}}, "r²SCAN": {"a_b_c_A": [5.354, 5.198, 5.25], "angles_deg": [90.0, 90.0, 98.7]}, "PBEsol": {"a_b_c_A": [5.325, 5.178, 5.236], "angles_deg": [90.0, 90.0, 99.0]}, "LDA": {"a_b_c_A": [5.269, 5.133, 5.199], "angles_deg": [90.0, 90.0, 98.9]}, "gap_eV": {"r²SCAN+rVV10": 4.11, "r²SCAN": 4.14, "PBEsol": 3.64, "LDA": 3.61, "HSE06": 5.19}, "last_filled_and_first_empty_levels'_shifts_from_the_polar_phase_eV": {"HSE06": [0.0, -0.04]}, "lowest_sites_found": [{"what": "anion vacancy", "bonded_sites": ["Hf", "Nd", "Zr"], "nearest_dopant_A": 2.1, "nearest_vacancy_A": 5.5}, {"what": "anion vacancy", "bonded_sites": ["Hf", "Hf", "Zr"], "nearest_dopant_A": 3.6, "nearest_vacancy_A": 5.5}]}, "antipolar orthorhombic (Pbca)": {"search": "PET-MAD relaxed 171 starts, of which 171 kept this phase, and r²SCAN+rVV10 refined 15.", "r²SCAN+rVV10": {"a_b_c_A": [5.281, 5.087, 5.15], "volume_per_cation_site_A3": 34.59, "by_element": {"Nd": {"coordination": 6.8, "bond_A": 2.365, "bader_charge_e": 2.21}, "Hf": {"coordination": 6.6, "bond_A": 2.127, "bader_charge_e": 2.72}, "Zr": {"coordination": 6.6, "bond_A": 2.145, "bader_charge_e": 2.68}, "O": {"coordination": 3.3, "bond_A": 2.148, "bader_charge_e": -1.36}}}, "r²SCAN": {"a_b_c_A": [5.293, 5.102, 5.164]}, "PBEsol": {"a_b_c_A": [5.27, 5.082, 5.142]}, "LDA": {"a_b_c_A": [5.195, 5.057, 5.103]}, "gap_eV": {"r²SCAN+rVV10": 4.14, "r²SCAN": 4.18, "PBEsol": 3.69, "LDA": 3.75, "HSE06": 5.24}, "last_filled_and_first_empty_levels'_shifts_from_the_polar_phase_eV": {"HSE06": [-0.03, -0.01]}, "lowest_sites_found": [{"what": "anion vacancy", "bonded_sites": ["Hf", "Nd", "Zr"], "nearest_dopant_A": 2.0, "nearest_vacancy_A": 5.3}, {"what": "anion vacancy", "bonded_sites": ["Hf", "Hf", "Zr"], "nearest_dopant_A": 3.6, "nearest_vacancy_A": 5.3}]}, "tetragonal (P4₂/nmc)": {"search": "PET-MAD relaxed 243 starts, of which 187 kept this phase, and r²SCAN+rVV10 refined 18.", "r²SCAN+rVV10": {"a_b_c_A": [5.174, 5.136, 5.133], "volume_per_cation_site_A3": 34.1, "by_element": {"Nd": {"coordination": 7.7, "bond_A": 2.399, "bader_charge_e": 2.22}, "Hf": {"coordination": 6.6, "bond_A": 2.138, "bader_charge_e": 2.73}, "Zr": {"coordination": 7.0, "bond_A": 2.163, "bader_charge_e": 2.69}, "O": {"coordination": 3.4, "bond_A": 2.169, "bader_charge_e": -1.37}}, "rms_shift_from_the_pure_phase_A": 0.27, "share_of_Hf_and_Zr_with_eight_bonds_of_those_that_vacancies_allow": 0.76}, "r²SCAN": {"a_b_c_A": [5.196, 5.148, 5.145]}, "PBEsol": {"a_b_c_A": [5.159, 5.127, 5.123]}, "LDA": {"a_b_c_A": [5.109, 5.085, 5.081]}, "gap_eV": {"r²SCAN+rVV10": 4.44, "r²SCAN": 4.45, "PBEsol": 3.93, "LDA": 3.94, "HSE06": 5.58}, "last_filled_and_first_empty_levels'_shifts_from_the_polar_phase_eV": {"HSE06": [0.0, 0.35]}, "lowest_sites_found": [{"what": "anion vacancy", "bonded_sites": ["Hf", "Hf", "Zr", "Zr"], "nearest_dopant_A": 4.0, "nearest_vacancy_A": 6.1}, {"what": "anion vacancy", "bonded_sites": ["Hf", "Zr", "Zr", "Zr"], "nearest_dopant_A": 4.0, "nearest_vacancy_A": 6.1}]}, "non-polar orthorhombic (Pbcn)": {"search": "PET-MAD relaxed 411 starts, of which 59 kept this phase, and r²SCAN+rVV10 refined 8.", "not_found": "In r²SCAN+rVV10 it relaxed to a structure nearer to the polar phase. It ended 0.21 Å rms from the pure polar phase, with 1 atom over 0.7 Å from its sites, and 22% of the way to the tetragonal phase. That end lies at +9.9 meV per formula unit from the polar phase."}}, "r²SCAN+rVV10_structure_of_the_polar_phase": {"cell_A": [[10.571, 0.0, 0.0], [0.0, 10.2, 0.0], [0.0, 0.0, 10.307]], "fractional_positions": {"Nd": "0.0124 0.0007 0.9998; 0.2395 0.5125 0.2650; 0.4965 0.5062 0.5032; 0.4896 0.7501 0.7543", "Hf": "0.0157 0.0103 0.4933; 0.9812 0.2426 0.7507; 0.0090 0.5064 0.5069; 0.9823 0.7411 0.2494; 0.2635 0.2423 0.4992; 0.2387 0.7493 0.5154; 0.5037 0.2320 0.2529; 0.4887 0.2461 0.7584; 0.5181 0.5050 0.9948; 0.4923 0.7401 0.2333; 0.7396 0.0114 0.7500; 0.7674 0.2435 0.0019; 0.7715 0.2451 0.4974; 0.7679 0.7335 0.9939", "Zr": "0.9837 0.2453 0.2482; 0.0163 0.5074 0.0005; 0.9797 0.7385 0.7468; 0.2359 0.0098 0.2515; 0.2370 0.0093 0.7362; 0.2605 0.2298 0.9813; 0.2317 0.5091 0.7516; 0.2655 0.7390 0.0015; 0.5208 0.0084 0.0016; 0.5221 0.0252 0.5151; 0.7410 0.0038 0.2513; 0.7315 0.5086 0.2501; 0.7357 0.5072 0.7489; 0.7609 0.7404 0.4959", "O": "0.1460 0.1519 0.1260; 0.1185 0.1514 0.3738; 0.1337 0.1420 0.6177; 0.1253 0.1476 0.8600; 0.0692 0.4049 0.1762; 0.1748 0.4130 0.4588; 0.0633 0.4088 0.6896; 0.1865 0.4061 0.9389; 0.1267 0.6565 0.1242; 0.1023 0.6469 0.3849; 0.1209 0.6398 0.6298; 0.1143 0.6373 0.8754; 0.0731 0.9076 0.1946; 0.1805 0.9149 0.4227; 0.0787 0.8959 0.6571; 0.1939 0.8914 0.8959; 0.3889 0.1374 0.1246; 0.3772 0.0920 0.3792; 0.3885 0.1311 0.6245; 0.3699 0.0971 0.8699; 0.3894 0.3463 0.3680; 0.3257 0.3531 0.6658; 0.4274 0.3386 0.9293; 0.3931 0.6070 0.1253; 0.3669 0.6806 0.3827; 0.3533 0.6202 0.6315; 0.3633 0.5993 0.8849; 0.3245 0.8515 0.1786; 0.3413 0.8813 0.6228; 0.4351 0.8408 0.9542; 0.6425 0.1386 0.1269; 0.6234 0.1437 0.3791; 0.6378 0.1575 0.6243; 0.6168 0.1442 0.8770; 0.5563 0.4020 0.1693; 0.6754 0.3949 0.4142; 0.5689 0.4109 0.6972; 0.6821 0.4029 0.9310; 0.6345 0.6403 0.1215; 0.6153 0.6493 0.3643; 0.6415 0.6407 0.6214; 0.6274 0.6342 0.8810; 0.5707 0.9132 0.1806; 0.6577 0.9005 0.4260; 0.5760 0.9347 0.6789; 0.6816 0.9047 0.9225; 0.8805 0.1155 0.1341; 0.8668 0.1063 0.3793; 0.8885 0.1048 0.6253; 0.8593 0.1168 0.8709; 0.8165 0.3475 0.1748; 0.9305 0.3439 0.4249; 0.8209 0.3432 0.6702; 0.9354 0.3373 0.9293; 0.8828 0.6083 0.1239; 0.8609 0.6054 0.3744; 0.8804 0.6075 0.6240; 0.8683 0.5952 0.8740; 0.8223 0.8455 0.1655; 0.9208 0.8493 0.4190; 0.8182 0.8459 0.6714; 0.9226 0.8262 0.9131"}}, "run_times": ["one phase's search with PET-MAD, and its r²SCAN+rVV10 relaxations in our DFT code, 20 runs (94 atoms): 912 to 6,369 s each on 8 vCPUs (AMD EPYC).", "tighter r²SCAN+rVV10 relaxations of the phases in our DFT code, 12 runs (94 atoms): 53 to 136 s each on 8 vCPUs (AMD EPYC, Intel Xeon).", "r²SCAN+rVV10 single points in our DFT code, with a search for lower electronic states and Bader charges (94 atoms): 790 s on 16 vCPUs (AMD EPYC).", "the phases, bands and saddle relaxed again in r²SCAN, in our DFT code, with steps from PET-MAD (94 atoms): 932 s on 8 vCPUs (AMD EPYC).", "tighter r²SCAN relaxations of the phases in our DFT code (94 atoms): 1,556 s on 8 vCPUs (Intel Xeon).", "r²SCAN single points in our DFT code, with a search for lower electronic states (94 atoms): 373 s on 16 vCPUs (AMD EPYC).", "the phases, bands and saddle relaxed again in PBEsol, in our DFT code, with steps from PET-MAD (94 atoms): 955 s on 8 vCPUs (AMD EPYC).", "tighter PBEsol relaxations of the phases in our DFT code (94 atoms): 440 s on 8 vCPUs (Intel Xeon).", "PBEsol single points in our DFT code, with a search for lower electronic states (94 atoms): 311 s on 16 vCPUs (AMD EPYC).", "the phases, bands and saddle relaxed again in LDA, in our DFT code, with steps from PET-MAD (94 atoms): 866 s on 8 vCPUs (AMD EPYC).", "tighter LDA relaxations of the phases in our DFT code (94 atoms): 786 s on 8 vCPUs (Intel Xeon).", "LDA single points in our DFT code, with a search for lower electronic states (94 atoms): 221 s on 16 vCPUs (AMD EPYC).", "HSE06 single points in our DFT code, with a search for lower electronic states (94 atoms): 82 s on one H200.", "r²SCAN+rVV10 single points in our DFT code, with a search for lower electronic states, 2 runs (94 atoms): 128 to 157 s each on 16 vCPUs (AMD EPYC)."]}